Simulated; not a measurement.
{"formula": "NaCrO2", "space_group": "R-3m", "property": "electronic permittivity and Born charges", "method": {"name": "HSE06 perturbation theory, with the ions held, on the structure from r²SCAN+U (U = 1 eV on Cr), in its magnetic order and averaged over that order's domains", "program": "dft", "known_error": "In our tests of HSE06 on 15 magnetic insulators, beside four in which it gave no value or didn't finish, the electronic permittivity was typically 6% from the measured one, and no crystal's mean error was much over 10%, except in two compounds of Eu, whose values were 20 and 51% too high."}, "notes": ["The indices and the reflectance, at normal incidence, hold well below the gap and above the vibrations, and the polarisability is by Clausius and Mossotti's relation. A single permittivity is a mean over directions, and the single index and the reflectance follow from the mean electronic permittivity. The principal indices are listed lowest first, and the birefringence is their spread.", "Tensors have x along a and y in the plane of a and b, and a Born tensor is that of the atom at its site's listed position, with a row for each direction of the field.", "The structure's stability wasn't tested in HSE06.", "The remaining notes are on the crystal's structure and ground state.", "In our tests on oxides, the gap in r²SCAN with a U missed measured ones by 0.5 eV on average, and was about as often too wide as too narrow.", "r²SCAN+U can choose the wrong magnetic order, or give one to a crystal that really has none."], "caution": "The crystal's structure or ground state is in some doubt; see the notes after the results.", "values": {"electronic_permittivity": 3.8, "refractive_index": 1.95, "principal_refractive_indices": [1.72, 2.054, 2.054], "birefringence": 0.334, "reflectance_below_the_gap": 0.104, "electronic_polarisability_Å3_per_formula_unit": 4.68, "electronic_permittivity_tensor": [[4.22, 0, 0], [0, 4.22, 0], [0, 0, 2.96]], "born_charges_e": [{"site": "Na", "mean": 1.13, "tensor": [[0.97, 0, 0], [0, 0.97, 0], [0, 0, 1.46]]}, {"site": "Cr", "mean": 2.83, "tensor": [[3.55, 0, 0], [0, 3.55, 0], [0, 0, 1.39]]}, {"site": "O", "mean": -1.98, "tensor": [[-2.26, 0, 0], [0, -2.26, 0], [0, 0, -1.42]]}]}, "structure": {"cell": {"a": 2.977, "c": 15.889}, "sites": [["Na", "3a", 0, 0, 0], ["Cr", "3b", 0, 0, 0.5], ["O", "6c", 0, 0, 0.233]], "relaxed_in": "r²SCAN+U (U = 1 eV on Cr)", "starting_structure": "a calculated one from the Materials Project"}, "ground_state": {"method": "r²SCAN+U", "program": "dft", "energy_above_hull_meV_per_atom": 0, "magnetic_order": "antiferromagnetic"}, "notes_on_the_results": {"notes": ["The remaining notes are on the crystal's structure and ground state.", "A non-collinear magnetic order, of which none was calculated, is likely to be lower.", "In its magnetic order, a distortion strains the crystal by up to 0.3% and shifts atoms by up to 0.01 Å, which is averaged out in the structure that is given."]}, "run_times": {"this_property": ["HSE06 single point (16 atoms, 16 k-points, spin-polarised): 17 s on 16 vCPUs (AMD EPYC).", "HSE06 DFPT permittivity and Born charges with their ground state (16 atoms, 16 k-points, further k-points of its own for the field's response, spin-polarised): 2.9 min on 16 vCPUs (AMD EPYC).", "Together these used 50 vCPU-minutes."]}}